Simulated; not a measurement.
{"material": "amorphous Si₀.₇Ta₀.₃O₁.₈₄N₀.₂ on 4H-SiC", "family": "amorphous insulators on GaN and silicon carbide", "design": {"channel": "4H-SiC", "host": "Si", "guest": "Ta", "share": 0.3, "nitrogen": 0.1}, "what": "one periodic stack of amorphous Si₀.₇Ta₀.₃O₁.₈₄N₀.₂ and 4H-SiC(0001), with two interfaces", "formula": "Ta10C120H24N8O73Si144", "method": "Quenched from the melt with the learned potential PET-MAD, and partly relaxed in r²SCAN with the channel's inner planes held. The barriers use this stack's line-up, HSE06 edges for the channel, and dielectric-dependent PBE0 edges for the vibrating glass. The channel is two mirrored halves, whose backs are capped with hydrogen and face each other across a gap.", "check_against_measurements": {"summary": "Barriers for holes were compared with 18 photoemission values from three groups, mostly of simple oxides on GaN. A change of insulator within one group's values was 0.63 eV off, against 1.03 eV for predicting no change, but among the metal oxides alone it was hardly better than predicting no change. Barriers for electrons failed the same check (1.6 eV off, no better than no change), and oxynitrides, the interface's own dipole and the other properties are unchecked.", "properties": {"barrier for holes": {"bar": "missed, with an error in a change of 0.63 eV, where 0.5 was allowed and predicting no change gives 1.03", "least_change_taken_as_resolved": "0.65 eV"}}, "failed": {"barrier for electrons": "an error in a change of 1.63 eV, against a bar of 0.50 and 1.60 for predicting no change"}}, "known_limit": "Against 12 measured cases on GaN and SiC, ten of this method's conduction edges were within about 0.8 eV, as often high as low. MgO's was about 3 eV too low, and that of an oxide of Al and Ti 1.5 eV too high. So a change in the barrier for electrons between insulators was no better than predicting none.", "caveats": ["By our own rule, a cell is partly crystallised if its cations' strongest Bragg peak is over half a perfect crystal's. Glassy ones have 0.15 to 0.4 of it, and some lie between.", "The hybrid's gaps of these glasses can miss those of real films by about 2 eV either way. Silica's is 9.9 eV against a measured 8.9 (Afanas'ev and Stesmans, 2000), and MgO's barriers on GaN are 2.3 eV for holes and 0.1 for electrons, against a measured 1.2 and 2.8 (Supardan and colleagues, 2019)."], "against_photoemission": "This very pair wasn't compared. In the check's SiO₂ on 4H-SiC, the insulator's conduction edge over the channel's valence edge is 0.13 eV above one group's measured value, and the barrier for holes is 0.88 eV above one group's measured value. Nitrogen moves the valence edge, and this design may miss by another amount.", "quench_ps": 13.8, "partly_crystallised": false, "strongest_bragg_peak_of_the_cations": 0.2, "barriers_ev": {"electrons": 2.627, "holes": 0.804}, "r2scan_gap_at_one_k_point_ev": 0.177, "largest_force_left_ev_angstrom": 0.109, "structure_from_learned_potential": {"lattice_angstrom": [[9.228, 5.328, 0.0], [-9.228, 5.328, 0.0], [0.0, 0.0, 45.572]], "sites_fractional": [["Si", 0.9926, 0.4958, 0.5997], ["Si", 0.1584, 0.8323, 0.6056], ["Si", 0.9951, 0.0018, 0.6003], ["Si", 0.1586, 0.3311, 0.599], ["Si", 0.3313, 0.667, 0.594], ["Si", 0.3285, 0.1756, 0.6029], ["Si", 0.5073, 0.5038, 0.6023], ["Si", 0.6654, 0.8346, 0.5988], ["Si", 0.498, 0.0039, 0.602], ["Si", 0.6663, 0.3356, 0.601], ["Si", 0.8281, 0.6676, 0.6023], ["Si", 0.8268, 0.166, 0.5994], ["C", 0.1631, 0.6675, 0.5894], ["C", 0.3272, 0.0017, 0.5913], ["C", 0.1633, 0.1672, 0.5865], ["C", 0.3343, 0.5002, 0.5886], ["C", 0.4967, 0.8354, 0.5871], ["C", 0.4991, 0.3348, 0.5882], ["C", 0.665, 0.6689, 0.5868], ["C", 0.8295, 0.001, 0.5862], ["C", 0.6607, 0.1674, 0.5864], ["C", 0.8305, 0.5028, 0.5869], ["C", 0.9974, 0.8334, 0.5887], ["C", 0.9952, 0.3328, 0.5858], ["Si", 0.1654, 0.6673, 0.5458], ["Si", 0.3317, 0.0008, 0.5475], ["Si", 0.1661, 0.1661, 0.5456], ["Si", 0.3342, 0.4998, 0.5456], ["Si", 0.5, 0.8343, 0.5451], ["Si", 0.5001, 0.3333, 0.5464], ["Si", 0.6669, 0.6667, 0.5457], ["Si", 0.8332, 0.0003, 0.5453], ["Si", 0.6654, 0.1671, 0.5457], ["Si", 0.8323, 0.5002, 0.5459], ["Si", 0.9999, 0.8333, 0.5468], ["Si", 0.9985, 0.3326, 0.5452], ["C", 0.1667, 0.5, 0.5324], ["C", 0.3333, 0.8333, 0.5324], ["C", 0.1667, 1.0, 0.5324], ["C", 0.3333, 0.3333, 0.5324], ["C", 0.5, 0.6667, 0.5324], ["C", 0.5, 0.1667, 0.5324], ["C", 0.6667, 0.5, 0.5324], ["C", 0.8333, 0.8333, 0.5324], ["C", 0.6667, 1.0, 0.5324], ["C", 0.8333, 0.3333, 0.5324], ["C", 0.0, 0.6667, 0.5324], ["C", 0.0, 0.1667, 0.5324], ["Si", 0.1667, 0.5, 0.4908], ["Si", 0.3333, 0.8333, 0.4908], ["Si", 0.1667, 1.0, 0.4908], ["Si", 0.3333, 0.3333, 0.4908], ["Si", 0.5, 0.6667, 0.4908], ["Si", 0.5, 0.1667, 0.4908], ["Si", 0.6667, 0.5, 0.4908], ["Si", 0.8333, 0.8333, 0.4908], ["Si", 0.6667, 1.0, 0.4908], ["Si", 0.8333, 0.3333, 0.4908], ["Si", 0.0, 0.6667, 0.4908], ["Si", 0.0, 0.1667, 0.4908], ["C", 0.1667, 0.6667, 0.477], ["C", 0.3333, 0.0, 0.477], ["C", 0.1667, 0.1667, 0.477], ["C", 0.3333, 0.5, 0.477], ["C", 0.5, 0.8333, 0.477], ["C", 0.5, 0.3333, 0.477], ["C", 0.6667, 0.6667, 0.477], ["C", 0.8333, 0.0, 0.477], ["C", 0.6667, 0.1667, 0.477], ["C", 0.8333, 0.5, 0.477], ["C", 0.0, 0.8333, 0.477], ["C", 0.0, 0.3333, 0.477], ["Si", 0.1667, 0.6667, 0.4356], ["Si", 0.3333, 0.0, 0.4356], ["Si", 0.1667, 0.1667, 0.4356], ["Si", 0.3333, 0.5, 0.4356], ["Si", 0.5, 0.8333, 0.4356], ["Si", 0.5, 0.3333, 0.4356], ["Si", 0.6667, 0.6667, 0.4356], ["Si", 0.8333, 0.0, 0.4356], ["Si", 0.6667, 0.1667, 0.4356], ["Si", 0.8333, 0.5, 0.4356], ["Si", 0.0, 0.8333, 0.4356], ["Si", 0.0, 0.3333, 0.4356], ["C", 1.0, 0.5, 0.4219], ["C", 0.1667, 0.8333, 0.4219], ["C", 0.0, 0.0, 0.4219], ["C", 0.1667, 0.3333, 0.4219], ["C", 0.3333, 0.6667, 0.4219], ["C", 0.3333, 0.1667, 0.4219], ["C", 0.5, 0.5, 0.4219], ["C", 0.6667, 0.8333, 0.4219], ["C", 0.5, 1.0, 0.4219], ["C", 0.6667, 0.3333, 0.4219], ["C", 0.8333, 0.6667, 0.4219], ["C", 0.8333, 0.1667, 0.4219], ["Si", 1.0, 0.5, 0.3803], ["Si", 0.1667, 0.8333, 0.3803], ["Si", 0.0, 0.0, 0.3803], ["Si", 0.1667, 0.3333, 0.3803], ["Si", 0.3333, 0.6667, 0.3803], ["Si", 0.3333, 0.1667, 0.3803], ["Si", 0.5, 0.5, 0.3803], ["Si", 0.6667, 0.8333, 0.3803], ["Si", 0.5, 1.0, 0.3803], ["Si", 0.6667, 0.3333, 0.3803], ["Si", 0.8333, 0.6667, 0.3803], ["Si", 0.8333, 0.1667, 0.3803], ["C", 0.1667, 0.6667, 0.3665], ["C", 0.3333, 0.0, 0.3665], ["C", 0.1667, 0.1667, 0.3665], ["C", 0.3333, 0.5, 0.3665], ["C", 0.5, 0.8333, 0.3665], ["C", 0.5, 0.3333, 0.3665], ["C", 0.6667, 0.6667, 0.3665], ["C", 0.8333, 0.0, 0.3665], ["C", 0.6667, 0.1667, 0.3665], ["C", 0.8333, 0.5, 0.3665], ["C", 0.0, 0.8333, 0.3665], ["C", 0.0, 0.3333, 0.3665], ["H", 0.1667, 0.6667, 0.343], ["H", 0.3333, 0.0, 0.343], ["H", 0.1667, 0.1667, 0.343], ["H", 0.3333, 0.5, 0.343], ["H", 0.5, 0.8333, 0.343], ["H", 0.5, 0.3333, 0.343], ["H", 0.6667, 0.6667, 0.343], ["H", 0.8333, 0.0, 0.343], ["H", 0.6667, 0.1667, 0.343], ["H", 0.8333, 0.5, 0.343], ["H", 0.0, 0.8333, 0.343], ["H", 0.0, 0.3333, 0.343], ["Si", 0.005, 0.5023, 0.9993], ["Si", 0.1738, 0.8362, 0.9996], ["Si", 0.005, 0.0041, 0.0023], ["Si", 0.1658, 0.3304, 0.0005], ["Si", 0.3343, 0.6638, 0.9992], ["Si", 0.3341, 0.1693, 0.0012], ["Si", 0.4957, 0.5065, 0.9987], ["Si", 0.67, 0.8381, 0.0018], ["Si", 0.5003, 0.9998, 0.9975], ["Si", 0.6649, 0.3356, 0.9984], ["Si", 0.834, 0.6765, 0.9988], ["Si", 0.8316, 0.1672, 0.9999], ["C", 0.1699, 0.668, 0.0135], ["C", 0.3381, 0.0033, 0.0134], ["C", 0.169, 0.1687, 0.0161], ["C", 0.3298, 0.4989, 0.0142], ["C", 0.5006, 0.834, 0.0131], ["C", 0.5013, 0.3396, 0.0125], ["C", 0.6662, 0.6694, 0.0136], ["C", 0.8356, 0.0029, 0.0145], ["C", 0.6651, 0.1684, 0.0128], ["C", 0.8348, 0.5049, 0.0109], ["C", 0.0039, 0.8349, 0.0134], ["C", 0.9988, 0.3329, 0.0131], ["Si", 0.1674, 0.6667, 0.055], ["Si", 0.3346, 0.0005, 0.055], ["Si", 0.1673, 0.1672, 0.0563], ["Si", 0.3326, 0.4997, 0.0553], ["Si", 0.4998, 0.8335, 0.055], ["Si", 0.5003, 0.3347, 0.0547], ["Si", 0.6664, 0.6669, 0.0553], ["Si", 0.8336, 0.0007, 0.0558], ["Si", 0.6657, 0.1668, 0.0547], ["Si", 0.8335, 0.501, 0.0542], ["Si", 0.0009, 0.8332, 0.0551], ["Si", 0.9997, 0.3331, 0.055], ["C", 0.1667, 0.5, 0.0689], ["C", 0.3333, 0.8333, 0.0689], ["C", 0.1667, 1.0, 0.0689], ["C", 0.3333, 0.3333, 0.0689], ["C", 0.5, 0.6667, 0.0689], ["C", 0.5, 0.1667, 0.0689], ["C", 0.6667, 0.5, 0.0689], ["C", 0.8333, 0.8333, 0.0689], ["C", 0.6667, 1.0, 0.0689], ["C", 0.8333, 0.3333, 0.0689], ["C", 0.0, 0.6667, 0.0689], ["C", 0.0, 0.1667, 0.0689], ["Si", 0.1667, 0.5, 0.1105], ["Si", 0.3333, 0.8333, 0.1105], ["Si", 0.1667, 1.0, 0.1105], ["Si", 0.3333, 0.3333, 0.1105], ["Si", 0.5, 0.6667, 0.1105], ["Si", 0.5, 0.1667, 0.1105], ["Si", 0.6667, 0.5, 0.1105], ["Si", 0.8333, 0.8333, 0.1105], ["Si", 0.6667, 1.0, 0.1105], ["Si", 0.8333, 0.3333, 0.1105], ["Si", 0.0, 0.6667, 0.1105], ["Si", 0.0, 0.1667, 0.1105], ["C", 0.1667, 0.6667, 0.1243], ["C", 0.3333, 0.0, 0.1243], ["C", 0.1667, 0.1667, 0.1243], ["C", 0.3333, 0.5, 0.1243], ["C", 0.5, 0.8333, 0.1243], ["C", 0.5, 0.3333, 0.1243], ["C", 0.6667, 0.6667, 0.1243], ["C", 0.8333, 0.0, 0.1243], ["C", 0.6667, 0.1667, 0.1243], ["C", 0.8333, 0.5, 0.1243], ["C", 0.0, 0.8333, 0.1243], ["C", 0.0, 0.3333, 0.1243], ["Si", 0.1667, 0.6667, 0.1658], ["Si", 0.3333, 0.0, 0.1658], ["Si", 0.1667, 0.1667, 0.1658], ["Si", 0.3333, 0.5, 0.1658], ["Si", 0.5, 0.8333, 0.1658], ["Si", 0.5, 0.3333, 0.1658], ["Si", 0.6667, 0.6667, 0.1658], ["Si", 0.8333, 0.0, 0.1658], ["Si", 0.6667, 0.1667, 0.1658], ["Si", 0.8333, 0.5, 0.1658], ["Si", 0.0, 0.8333, 0.1658], ["Si", 0.0, 0.3333, 0.1658], ["C", 1.0, 0.5, 0.1794], ["C", 0.1667, 0.8333, 0.1794], ["C", 0.0, 0.0, 0.1794], ["C", 0.1667, 0.3333, 0.1794], ["C", 0.3333, 0.6667, 0.1794], ["C", 0.3333, 0.1667, 0.1794], ["C", 0.5, 0.5, 0.1794], ["C", 0.6667, 0.8333, 0.1794], ["C", 0.5, 1.0, 0.1794], ["C", 0.6667, 0.3333, 0.1794], ["C", 0.8333, 0.6667, 0.1794], ["C", 0.8333, 0.1667, 0.1794], ["Si", 1.0, 0.5, 0.221], ["Si", 0.1667, 0.8333, 0.221], ["Si", 0.0, 0.0, 0.221], ["Si", 0.1667, 0.3333, 0.221], ["Si", 0.3333, 0.6667, 0.221], ["Si", 0.3333, 0.1667, 0.221], ["Si", 0.5, 0.5, 0.221], ["Si", 0.6667, 0.8333, 0.221], ["Si", 0.5, 1.0, 0.221], ["Si", 0.6667, 0.3333, 0.221], ["Si", 0.8333, 0.6667, 0.221], ["Si", 0.8333, 0.1667, 0.221], ["C", 0.1667, 0.6667, 0.2348], ["C", 0.3333, 0.0, 0.2348], ["C", 0.1667, 0.1667, 0.2348], ["C", 0.3333, 0.5, 0.2348], ["C", 0.5, 0.8333, 0.2348], ["C", 0.5, 0.3333, 0.2348], ["C", 0.6667, 0.6667, 0.2348], ["C", 0.8333, 0.0, 0.2348], ["C", 0.6667, 0.1667, 0.2348], ["C", 0.8333, 0.5, 0.2348], ["C", 0.0, 0.8333, 0.2348], ["C", 0.0, 0.3333, 0.2348], ["H", 0.1667, 0.6667, 0.2583], ["H", 0.3333, 0.0, 0.2583], ["H", 0.1667, 0.1667, 0.2583], ["H", 0.3333, 0.5, 0.2583], ["H", 0.5, 0.8333, 0.2583], ["H", 0.5, 0.3333, 0.2583], ["H", 0.6667, 0.6667, 0.2583], ["H", 0.8333, 0.0, 0.2583], ["H", 0.6667, 0.1667, 0.2583], ["H", 0.8333, 0.5, 0.2583], ["H", 0.0, 0.8333, 0.2583], ["H", 0.0, 0.3333, 0.2583], ["O", 0.1633, 0.1326, 0.919], ["O", 0.989, 0.6557, 0.836], ["O", 0.3622, 0.9747, 0.7521], ["O", 0.2291, 0.4176, 0.8627], ["O", 0.8572, 0.5243, 0.9278], ["Si", 0.4079, 0.7976, 0.8049], ["O", 0.8438, 0.6093, 0.6882], ["O", 0.9725, 0.4723, 0.635], ["N", 0.3247, 0.3796, 0.7334], ["O", 0.753, 0.8965, 0.8506], ["O", 0.9456, 0.8698, 0.818], ["O", 0.6617, 0.8455, 0.6347], ["O", 0.6901, 0.8625, 0.9634], ["Si", 0.8025, 0.2971, 0.7571], ["O", 0.8396, 0.4111, 0.8635], ["Si", 0.8249, 0.9175, 0.8172], ["Si", 0.8566, 0.3126, 0.8885], ["O", 0.2512, 0.7884, 0.8048], ["O", 0.881, 0.8955, 0.9174], ["O", 0.1539, 0.3283, 0.6342], ["Ta", 0.0436, 0.7452, 0.6808], ["N", 0.5084, 0.9825, 0.9591], ["O", 0.6642, 0.1479, 0.7435], ["Si", 0.9804, 0.4345, 0.7053], ["O", 0.8703, 0.1809, 0.8745], ["Ta", 0.5645, 0.3901, 0.7992], ["Ta", 0.5245, 0.1193, 0.7751], ["O", 0.2078, 0.9672, 0.8467], ["O", 0.3299, 0.428, 0.6764], ["Si", 0.2415, 0.2837, 0.6574], ["O", 0.9224, 0.2512, 0.7658], ["O", 0.1879, 0.0689, 0.7338], ["N", 0.4422, 0.2625, 0.7584], ["O", 0.7077, 0.5076, 0.8273], ["O", 0.3658, 0.6331, 0.71], ["Si", 0.6723, 0.01, 0.9476], ["O", 0.3041, 0.9699, 0.9055], ["O", 0.5461, 0.8995, 0.6923], ["O", 0.1626, 0.3038, 0.9647], ["N", 0.811, 0.1718, 0.6365], ["O", 0.9876, 0.0102, 0.6353], ["O", 0.1376, 0.194, 0.776], ["Si", 0.0179, 0.2286, 0.7901], ["Si", 0.2615, 0.2198, 0.7523], ["O", 0.812, 0.6629, 0.6374], ["O", 0.5073, 0.5287, 0.8712], ["Si", 0.3475, 0.4141, 0.884], ["O", 0.1388, 0.8096, 0.6415], ["O", 0.528, 0.9638, 0.7979], ["O", 0.0004, 0.4044, 0.9084], ["N", 0.6209, 0.6764, 0.9199], ["O", 0.2006, 0.8411, 0.9644], ["O", 0.3998, 0.7059, 0.8341], ["Si", 0.8321, 0.3305, 0.6494], ["O", 0.5159, 0.9966, 0.6372], ["Ta", 0.6711, 0.9877, 0.6599], ["Ta", 0.3219, 0.8388, 0.9324], ["Si", 0.9821, 0.0214, 0.671], ["O", 0.3407, 0.6584, 0.963], ["Ta", 0.6626, 0.568, 0.6721], ["O", 0.465, 0.1878, 0.8098], ["O", 0.8974, 0.4329, 0.7346], ["O", 0.6997, 0.8134, 0.7946], ["O", 0.1421, 0.6802, 0.9183], ["O", 0.8269, 0.7109, 0.9636], ["O", 0.6259, 0.7073, 0.687], ["O", 0.905, 0.0889, 0.8094], ["O", 0.1292, 0.165, 0.6797], ["Si", 0.5034, 0.4213, 0.7385], ["Si", 0.5336, 0.7589, 0.7093], ["O", 0.1001, 0.3851, 0.7093], ["Ta", 0.2143, 0.0631, 0.8839], ["Si", 0.6995, 0.3776, 0.929], ["Si", 0.2741, 0.457, 0.7082], ["O", 0.8103, 0.1458, 0.9639], ["O", 0.4871, 0.5325, 0.964], ["Si", 0.4407, 0.6144, 0.936], ["O", 0.0211, 0.0209, 0.9667], ["N", 0.7046, 0.3292, 0.7815], ["Si", 0.6368, 0.5697, 0.8945], ["O", 0.8448, 0.3246, 0.6839], ["O", 0.1091, 0.3842, 0.8067], ["O", 0.3395, 0.2569, 0.8766], ["O", 0.3137, 0.1672, 0.9655], ["O", 0.424, 0.7502, 0.9171], ["N", 0.4065, 0.4262, 0.8117], ["O", 0.653, 0.3294, 0.9625], ["Ta", 0.1035, 0.8324, 0.8163], ["O", 0.3207, 0.2108, 0.638], ["O", 0.7032, 0.9946, 0.914], ["Ta", 0.8436, 0.9963, 0.885], ["Si", 0.1967, 0.9276, 0.7446], ["O", 0.149, 0.8239, 0.7153], ["Si", 0.5827, 0.7018, 0.7711], ["Ta", 0.2954, 0.4978, 0.8247], ["O", 0.0963, 0.8599, 0.7736], ["Si", 0.0127, 0.5309, 0.9301], ["O", 0.4217, 0.6827, 0.7813], ["O", 0.5307, 0.5077, 0.6375], ["O", 0.028, 0.0348, 0.872], ["O", 0.0714, 0.5843, 0.6875], ["O", 0.3345, 0.4656, 0.9166], ["O", 0.7163, 0.2552, 0.9106], ["Si", 0.1665, 0.1601, 0.9529], ["O", 0.5724, 0.4398, 0.7044], ["O", 0.6121, 0.793, 0.7402], ["N", 0.5959, 0.5512, 0.7641], ["O", 0.5941, 0.4147, 0.9105], ["Si", 0.7654, 0.7838, 0.9406], ["O", 0.69, 0.3433, 0.6375], ["O", 0.839, 0.0228, 0.6813], ["Si", 0.8323, 0.5504, 0.8513], ["O", 0.0244, 0.497, 0.9641], ["O", 0.7904, 0.6309, 0.8772], ["O", 0.9816, 0.8839, 0.6835]]}, "structure_after_r2scan": {"lattice_angstrom": [[9.228, 5.328, 0.0], [-9.228, 5.328, 0.0], [0.0, 0.0, 45.572]], "sites_fractional": [["Si", 0.993, 0.4942, 0.6002], ["Si", 0.1595, 0.8314, 0.6057], ["Si", 0.9955, 0.9995, 0.6008], ["Si", 0.1594, 0.3294, 0.5997], ["Si", 0.3315, 0.6654, 0.5946], ["Si", 0.3291, 0.1733, 0.6031], ["Si", 0.5078, 0.5021, 0.6027], ["Si", 0.6657, 0.8326, 0.5993], ["Si", 0.4984, 0.0022, 0.6024], ["Si", 0.6668, 0.3339, 0.6015], ["Si", 0.8292, 0.6662, 0.6027], ["Si", 0.8272, 0.1642, 0.6001], ["C", 0.1632, 0.666, 0.5893], ["C", 0.3283, 0.0005, 0.5913], ["C", 0.1633, 0.1655, 0.5868], ["C", 0.3343, 0.4986, 0.5887], ["C", 0.4972, 0.8339, 0.5872], ["C", 0.4994, 0.333, 0.5884], ["C", 0.6655, 0.6675, 0.587], ["C", 0.8302, 0.9994, 0.5865], ["C", 0.6615, 0.166, 0.5866], ["C", 0.831, 0.5012, 0.5871], ["C", 0.998, 0.8322, 0.5888], ["C", 0.9964, 0.3314, 0.5862], ["Si", 0.1654, 0.667, 0.5459], ["Si", 0.332, 0.0007, 0.5476], ["Si", 0.1658, 0.1657, 0.546], ["Si", 0.3343, 0.4996, 0.5457], ["Si", 0.5, 0.8339, 0.5453], ["Si", 0.5005, 0.3331, 0.5466], ["Si", 0.6671, 0.6665, 0.546], ["Si", 0.8333, 0.0, 0.5457], ["Si", 0.6653, 0.1669, 0.546], ["Si", 0.8323, 0.4999, 0.5462], ["Si", 0.9999, 0.8331, 0.547], ["Si", 0.9985, 0.332, 0.5456], ["C", 0.1667, 0.5, 0.5324], ["C", 0.3333, 0.8333, 0.5324], ["C", 0.1667, 1.0, 0.5324], ["C", 0.3333, 0.3333, 0.5324], ["C", 0.5, 0.6667, 0.5324], ["C", 0.5, 0.1667, 0.5324], ["C", 0.6667, 0.5, 0.5324], ["C", 0.8333, 0.8333, 0.5324], ["C", 0.6667, 1.0, 0.5324], ["C", 0.8333, 0.3333, 0.5324], ["C", 0.0, 0.6667, 0.5324], ["C", 0.0, 0.1667, 0.5324], ["Si", 0.1667, 0.5, 0.4908], ["Si", 0.3333, 0.8333, 0.4908], ["Si", 0.1667, 1.0, 0.4908], ["Si", 0.3333, 0.3333, 0.4908], ["Si", 0.5, 0.6667, 0.4908], ["Si", 0.5, 0.1667, 0.4908], ["Si", 0.6667, 0.5, 0.4908], ["Si", 0.8333, 0.8333, 0.4908], ["Si", 0.6667, 1.0, 0.4908], ["Si", 0.8333, 0.3333, 0.4908], ["Si", 0.0, 0.6667, 0.4908], ["Si", 0.0, 0.1667, 0.4908], ["C", 0.1667, 0.6667, 0.477], ["C", 0.3333, 0.0, 0.477], ["C", 0.1667, 0.1667, 0.477], ["C", 0.3333, 0.5, 0.477], ["C", 0.5, 0.8333, 0.477], ["C", 0.5, 0.3333, 0.477], ["C", 0.6667, 0.6667, 0.477], ["C", 0.8333, 0.0, 0.477], ["C", 0.6667, 0.1667, 0.477], ["C", 0.8333, 0.5, 0.477], ["C", 0.0, 0.8333, 0.477], ["C", 0.0, 0.3333, 0.477], ["Si", 0.1667, 0.6667, 0.4356], ["Si", 0.3333, 0.0, 0.4356], ["Si", 0.1667, 0.1667, 0.4356], ["Si", 0.3333, 0.5, 0.4356], ["Si", 0.5, 0.8333, 0.4356], ["Si", 0.5, 0.3333, 0.4356], ["Si", 0.6667, 0.6667, 0.4356], ["Si", 0.8333, 0.0, 0.4356], ["Si", 0.6667, 0.1667, 0.4356], ["Si", 0.8333, 0.5, 0.4356], ["Si", 0.0, 0.8333, 0.4356], ["Si", 0.0, 0.3333, 0.4356], ["C", 1.0, 0.5, 0.4219], ["C", 0.1667, 0.8333, 0.4219], ["C", 0.0, 0.0, 0.4219], ["C", 0.1667, 0.3333, 0.4219], ["C", 0.3333, 0.6667, 0.4219], ["C", 0.3333, 0.1667, 0.4219], ["C", 0.5, 0.5, 0.4219], ["C", 0.6667, 0.8333, 0.4219], ["C", 0.5, 1.0, 0.4219], ["C", 0.6667, 0.3333, 0.4219], ["C", 0.8333, 0.6667, 0.4219], ["C", 0.8333, 0.1667, 0.4219], ["Si", 1.0, 0.5, 0.3803], ["Si", 0.1667, 0.8333, 0.3803], ["Si", 0.0, 0.0, 0.3803], ["Si", 0.1667, 0.3333, 0.3803], ["Si", 0.3333, 0.6667, 0.3803], ["Si", 0.3333, 0.1667, 0.3803], ["Si", 0.5, 0.5, 0.3803], ["Si", 0.6667, 0.8333, 0.3803], ["Si", 0.5, 1.0, 0.3803], ["Si", 0.6667, 0.3333, 0.3803], ["Si", 0.8333, 0.6667, 0.3803], ["Si", 0.8333, 0.1667, 0.3803], ["C", 0.1667, 0.6667, 0.3665], ["C", 0.3333, 0.0, 0.3665], ["C", 0.1667, 0.1667, 0.3665], ["C", 0.3333, 0.5, 0.3665], ["C", 0.5, 0.8333, 0.3665], ["C", 0.5, 0.3333, 0.3665], ["C", 0.6667, 0.6667, 0.3665], ["C", 0.8333, 0.0, 0.3665], ["C", 0.6667, 0.1667, 0.3665], ["C", 0.8333, 0.5, 0.3665], ["C", 0.0, 0.8333, 0.3665], ["C", 0.0, 0.3333, 0.3665], ["H", 0.1667, 0.6667, 0.343], ["H", 0.3333, 0.0, 0.343], ["H", 0.1667, 0.1667, 0.343], ["H", 0.3333, 0.5, 0.343], ["H", 0.5, 0.8333, 0.343], ["H", 0.5, 0.3333, 0.343], ["H", 0.6667, 0.6667, 0.343], ["H", 0.8333, 0.0, 0.343], ["H", 0.6667, 0.1667, 0.343], ["H", 0.8333, 0.5, 0.343], ["H", 0.0, 0.8333, 0.343], ["H", 0.0, 0.3333, 0.343], ["Si", 0.0061, 0.5002, 0.9999], ["Si", 0.1753, 0.8341, 0.9998], ["Si", 0.0062, 0.0022, 0.0024], ["Si", 0.1669, 0.3283, 0.0006], ["Si", 0.3348, 0.6616, 0.9994], ["Si", 0.3351, 0.1672, 0.0014], ["Si", 0.4971, 0.5041, 0.9992], ["Si", 0.6713, 0.8353, 0.0019], ["Si", 0.5022, 0.9978, 0.9977], ["Si", 0.6665, 0.3333, 0.9987], ["Si", 0.8353, 0.6737, 0.9994], ["Si", 0.8325, 0.1647, 0.0003], ["C", 0.1706, 0.6662, 0.0138], ["C", 0.3392, 0.0017, 0.0135], ["C", 0.17, 0.167, 0.0163], ["C", 0.3307, 0.4967, 0.0143], ["C", 0.5018, 0.8319, 0.0132], ["C", 0.5027, 0.3374, 0.0127], ["C", 0.6674, 0.6673, 0.014], ["C", 0.8366, 0.0007, 0.0147], ["C", 0.6666, 0.1668, 0.0131], ["C", 0.8359, 0.5028, 0.0113], ["C", 0.0054, 0.8333, 0.0135], ["C", 0.9998, 0.3307, 0.0133], ["Si", 0.1676, 0.6665, 0.055], ["Si", 0.3349, 0.0003, 0.0549], ["Si", 0.1674, 0.167, 0.0562], ["Si", 0.3325, 0.4992, 0.0552], ["Si", 0.4999, 0.833, 0.0549], ["Si", 0.5004, 0.3343, 0.0546], ["Si", 0.6664, 0.6665, 0.0553], ["Si", 0.8339, 0.0003, 0.0557], ["Si", 0.6659, 0.1664, 0.0547], ["Si", 0.8337, 0.5006, 0.0542], ["Si", 0.0013, 0.833, 0.0551], ["Si", 0.9999, 0.3325, 0.055], ["C", 0.1667, 0.5, 0.0689], ["C", 0.3333, 0.8333, 0.0689], ["C", 0.1667, 1.0, 0.0689], ["C", 0.3333, 0.3333, 0.0689], ["C", 0.5, 0.6667, 0.0689], ["C", 0.5, 0.1667, 0.0689], ["C", 0.6667, 0.5, 0.0689], ["C", 0.8333, 0.8333, 0.0689], ["C", 0.6667, 1.0, 0.0689], ["C", 0.8333, 0.3333, 0.0689], ["C", 0.0, 0.6667, 0.0689], ["C", 0.0, 0.1667, 0.0689], ["Si", 0.1667, 0.5, 0.1105], ["Si", 0.3333, 0.8333, 0.1105], ["Si", 0.1667, 1.0, 0.1105], ["Si", 0.3333, 0.3333, 0.1105], ["Si", 0.5, 0.6667, 0.1105], ["Si", 0.5, 0.1667, 0.1105], ["Si", 0.6667, 0.5, 0.1105], ["Si", 0.8333, 0.8333, 0.1105], ["Si", 0.6667, 1.0, 0.1105], ["Si", 0.8333, 0.3333, 0.1105], ["Si", 0.0, 0.6667, 0.1105], ["Si", 0.0, 0.1667, 0.1105], ["C", 0.1667, 0.6667, 0.1243], ["C", 0.3333, 0.0, 0.1243], ["C", 0.1667, 0.1667, 0.1243], ["C", 0.3333, 0.5, 0.1243], ["C", 0.5, 0.8333, 0.1243], ["C", 0.5, 0.3333, 0.1243], ["C", 0.6667, 0.6667, 0.1243], ["C", 0.8333, 0.0, 0.1243], ["C", 0.6667, 0.1667, 0.1243], ["C", 0.8333, 0.5, 0.1243], ["C", 0.0, 0.8333, 0.1243], ["C", 0.0, 0.3333, 0.1243], ["Si", 0.1667, 0.6667, 0.1658], ["Si", 0.3333, 0.0, 0.1658], ["Si", 0.1667, 0.1667, 0.1658], ["Si", 0.3333, 0.5, 0.1658], ["Si", 0.5, 0.8333, 0.1658], ["Si", 0.5, 0.3333, 0.1658], ["Si", 0.6667, 0.6667, 0.1658], ["Si", 0.8333, 0.0, 0.1658], ["Si", 0.6667, 0.1667, 0.1658], ["Si", 0.8333, 0.5, 0.1658], ["Si", 0.0, 0.8333, 0.1658], ["Si", 0.0, 0.3333, 0.1658], ["C", 1.0, 0.5, 0.1794], ["C", 0.1667, 0.8333, 0.1794], ["C", 0.0, 0.0, 0.1794], ["C", 0.1667, 0.3333, 0.1794], ["C", 0.3333, 0.6667, 0.1794], ["C", 0.3333, 0.1667, 0.1794], ["C", 0.5, 0.5, 0.1794], ["C", 0.6667, 0.8333, 0.1794], ["C", 0.5, 1.0, 0.1794], ["C", 0.6667, 0.3333, 0.1794], ["C", 0.8333, 0.6667, 0.1794], ["C", 0.8333, 0.1667, 0.1794], ["Si", 1.0, 0.5, 0.221], ["Si", 0.1667, 0.8333, 0.221], ["Si", 0.0, 0.0, 0.221], ["Si", 0.1667, 0.3333, 0.221], ["Si", 0.3333, 0.6667, 0.221], ["Si", 0.3333, 0.1667, 0.221], ["Si", 0.5, 0.5, 0.221], ["Si", 0.6667, 0.8333, 0.221], ["Si", 0.5, 1.0, 0.221], ["Si", 0.6667, 0.3333, 0.221], ["Si", 0.8333, 0.6667, 0.221], ["Si", 0.8333, 0.1667, 0.221], ["C", 0.1667, 0.6667, 0.2348], ["C", 0.3333, 0.0, 0.2348], ["C", 0.1667, 0.1667, 0.2348], ["C", 0.3333, 0.5, 0.2348], ["C", 0.5, 0.8333, 0.2348], ["C", 0.5, 0.3333, 0.2348], ["C", 0.6667, 0.6667, 0.2348], ["C", 0.8333, 0.0, 0.2348], ["C", 0.6667, 0.1667, 0.2348], ["C", 0.8333, 0.5, 0.2348], ["C", 0.0, 0.8333, 0.2348], ["C", 0.0, 0.3333, 0.2348], ["H", 0.1667, 0.6667, 0.2583], ["H", 0.3333, 0.0, 0.2583], ["H", 0.1667, 0.1667, 0.2583], ["H", 0.3333, 0.5, 0.2583], ["H", 0.5, 0.8333, 0.2583], ["H", 0.5, 0.3333, 0.2583], ["H", 0.6667, 0.6667, 0.2583], ["H", 0.8333, 0.0, 0.2583], ["H", 0.6667, 0.1667, 0.2583], ["H", 0.8333, 0.5, 0.2583], ["H", 0.0, 0.8333, 0.2583], ["H", 0.0, 0.3333, 0.2583], ["O", 0.1668, 0.1286, 0.9187], ["O", 0.9943, 0.649, 0.837], ["O", 0.3651, 0.9662, 0.7519], ["O", 0.2383, 0.4211, 0.8622], ["O", 0.862, 0.5168, 0.9285], ["Si", 0.4145, 0.7922, 0.8055], ["O", 0.8445, 0.601, 0.6885], ["O", 0.9728, 0.4693, 0.6355], ["N", 0.327, 0.3743, 0.7346], ["O", 0.7552, 0.8872, 0.8506], ["O", 0.95, 0.8616, 0.8187], ["O", 0.662, 0.8421, 0.6353], ["O", 0.6926, 0.8575, 0.9637], ["Si", 0.8094, 0.2907, 0.7576], ["O", 0.8499, 0.4055, 0.865], ["Si", 0.8308, 0.9112, 0.8175], ["Si", 0.8637, 0.304, 0.8896], ["O", 0.2557, 0.7781, 0.8054], ["O", 0.8863, 0.8904, 0.9181], ["O", 0.1567, 0.3253, 0.635], ["Ta", 0.0446, 0.7407, 0.6806], ["N", 0.5116, 0.9778, 0.9595], ["O", 0.671, 0.1445, 0.7432], ["Si", 0.9843, 0.4306, 0.7056], ["O", 0.8787, 0.1735, 0.8755], ["Ta", 0.5702, 0.3824, 0.7998], ["Ta", 0.5296, 0.1129, 0.7746], ["O", 0.2129, 0.9599, 0.8466], ["O", 0.3339, 0.4184, 0.6773], ["Si", 0.2422, 0.2764, 0.6578], ["O", 0.9275, 0.2426, 0.7664], ["O", 0.1909, 0.062, 0.7339], ["N", 0.4456, 0.2551, 0.7587], ["O", 0.7098, 0.4917, 0.8291], ["O", 0.3694, 0.6262, 0.7104], ["Si", 0.675, 0.0056, 0.9476], ["O", 0.3063, 0.9643, 0.9061], ["O", 0.5474, 0.8934, 0.6928], ["O", 0.1645, 0.3004, 0.965], ["N", 0.8117, 0.1689, 0.6372], ["O", 0.9872, 0.0036, 0.6358], ["O", 0.1433, 0.184, 0.7769], ["Si", 0.0245, 0.2213, 0.7906], ["Si", 0.2651, 0.2121, 0.7526], ["O", 0.8155, 0.6602, 0.6379], ["O", 0.5153, 0.5239, 0.8717], ["Si", 0.3534, 0.4114, 0.8834], ["O", 0.1424, 0.809, 0.6414], ["O", 0.533, 0.9576, 0.7976], ["O", 0.005, 0.3934, 0.9103], ["N", 0.6256, 0.669, 0.9204], ["O", 0.2055, 0.8379, 0.9648], ["O", 0.4119, 0.7051, 0.8349], ["Si", 0.8329, 0.3277, 0.6499], ["O", 0.5154, 0.9922, 0.6376], ["Ta", 0.6705, 0.9838, 0.6604], ["Ta", 0.3255, 0.8332, 0.9326], ["Si", 0.9812, 0.0136, 0.6715], ["O", 0.3407, 0.6543, 0.9633], ["Ta", 0.6636, 0.5607, 0.6728], ["O", 0.4719, 0.1797, 0.8096], ["O", 0.9067, 0.4292, 0.7355], ["O", 0.706, 0.8088, 0.7946], ["O", 0.1474, 0.672, 0.9191], ["O", 0.8293, 0.7067, 0.9643], ["O", 0.629, 0.7021, 0.6874], ["O", 0.9126, 0.0836, 0.8105], ["O", 0.1291, 0.157, 0.68], ["Si", 0.5064, 0.4152, 0.7395], ["Si", 0.5367, 0.753, 0.7096], ["O", 0.1036, 0.3802, 0.7088], ["Ta", 0.2189, 0.0585, 0.8837], ["Si", 0.7043, 0.3701, 0.9294], ["Si", 0.2773, 0.4496, 0.7088], ["O", 0.8109, 0.1408, 0.9644], ["O", 0.4891, 0.531, 0.9646], ["Si", 0.4444, 0.6084, 0.9359], ["O", 0.0242, 0.0192, 0.967], ["N", 0.7109, 0.3214, 0.7821], ["Si", 0.6428, 0.5622, 0.8951], ["O", 0.8465, 0.3221, 0.6844], ["O", 0.1171, 0.3772, 0.8069], ["O", 0.3429, 0.2528, 0.8765], ["O", 0.3148, 0.1649, 0.9659], ["O", 0.4321, 0.7471, 0.918], ["N", 0.4165, 0.4221, 0.8134], ["O", 0.6558, 0.3243, 0.963], ["Ta", 0.1079, 0.8242, 0.8165], ["O", 0.3216, 0.205, 0.6383], ["O", 0.7078, 0.9876, 0.9144], ["Ta", 0.8464, 0.9864, 0.8851], ["Si", 0.2, 0.9209, 0.7447], ["O", 0.1482, 0.8167, 0.7153], ["Si", 0.5889, 0.6961, 0.7714], ["Ta", 0.3045, 0.497, 0.8239], ["O", 0.1012, 0.8529, 0.7737], ["Si", 0.017, 0.523, 0.9308], ["O", 0.4272, 0.6731, 0.7823], ["O", 0.5321, 0.5049, 0.6378], ["O", 0.0309, 0.0239, 0.8722], ["O", 0.0729, 0.5804, 0.6877], ["O", 0.3396, 0.46, 0.9165], ["O", 0.7223, 0.2472, 0.9116], ["Si", 0.1686, 0.1574, 0.9526], ["O", 0.575, 0.4353, 0.7051], ["O", 0.6148, 0.7877, 0.7406], ["N", 0.6014, 0.5455, 0.7647], ["O", 0.5984, 0.4073, 0.9112], ["Si", 0.7691, 0.7788, 0.9408], ["O", 0.6902, 0.3397, 0.638], ["O", 0.8383, 0.0169, 0.6816], ["Si", 0.8385, 0.5418, 0.8523], ["O", 0.0289, 0.4942, 0.965], ["O", 0.7981, 0.6229, 0.8783], ["O", 0.977, 0.875, 0.6845]]}, "definitions": "The barrier for holes is the channel's valence edge less the insulator's, and that for electrons is the insulator's conduction edge less the channel's. By our own rule, the glass's valence edge passes over one filled level for every 20 anions, which in oxides usually puts it 0.2 to 0.7 eV under the highest, and with nitrogen can put it further. Its conduction edge passes over up to as many empty levels that are spread over fewer than ten atoms.", "run_times": ["r²SCAN and HSE06 on the channel's crystal (8 atoms): 8 s on 16 vCPUs (Intel Xeon).", "melt, quench and vibrations of the glass with PET-MAD, 6 runs (110 atoms): 2,217 to 2,674 s each on 4 vCPUs (AMD EPYC).", "r²SCAN relaxation of the glass in the DFT code, 6 runs (110 atoms): 264 to 508 s each on 16 vCPUs (AMD EPYC, Intel Xeon).", "levels of the glass in the DFT code, once with HSE06 and twice with dielectric-dependent PBE0, 6 runs (110 atoms): 208 to 388 s each on 16 vCPUs (AMD EPYC, Intel Xeon).", "melt and quench of the insulator on the channel with PET-MAD, 10 runs (283 atoms): 765 to 2,012 s each on 16 vCPUs (AMD EPYC, Intel Xeon).", "r²SCAN relaxation of the stack in the DFT code, 10 runs (379 atoms): 174 to 486 s each on 16 vCPUs (AMD EPYC, Intel Xeon)."]}